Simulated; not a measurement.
{"formula": "BeTe", "space_group": "P6_3mc", "property": "point defect", "of": {"defect": "N on Te's site"}, "method": {"name": "HSE06 supercell at one k-point, with the atoms held where r²SCAN left them after a search in PBEsol, and corrected for its size", "program": "VASP 6.6.1, with our DFT code for the band gap and the permittivities, and pydefect 0.10.1 for the correction"}, "notes": ["Charges from +1 to −1 were calculated, in a supercell of 48 atoms whose images lie 10.3 Å apart. There, at one mean-value k-point, away from Γ, VASP relaxed nine defect structures with PBEsol, and then, with r²SCAN, the best at each charge that the defect held. A relaxation stops, often at its first step in the second functional, once it is predicted to gain under 4 meV more in the first or 8 meV in the second, and that gain is counted. One that runs out of steps may have up to 50 meV left. The size correction (after Kumagai and Oba) uses a static permittivity of 7.9 to 8.3 by axis.", "Only the nearest neighbours are listed, so longer bonds may be left out.", "The remaining notes are on the crystal's structure and ground state.", "The gap in r²SCAN is typically 20 to 30% too narrow, by our tests.", "With spin–orbit coupling a gap in r²SCAN is usually too narrow, so it needn't be nearer the real one than the gap without."], "caution": "Some of these results are doubtful; see the notes after them.", "structure": {"cell": {"a": 3.987, "c": 6.582}, "sites": [["Be", "2b", "1/3", "2/3", 0], ["Te", "2b", "1/3", "2/3", 0.3736]], "relaxed_in": "r²SCAN", "starting_structure": "a calculated one from the Materials Project"}, "values": {"host_band_gap_eV": 2.92, "stable_charges": [0, -1], "transition_levels": [{"charges": "0/-1", "above_valence_band_eV": 0.12, "below_conduction_band_eV": 2.8, "kind": "shallow acceptor"}]}, "ground_state": {"method": "r²SCAN", "program": "our DFT code", "energy_above_hull_meV_per_atom": 6, "magnetic_order": "none"}, "notes_on_the_results": {"notes": ["VASP then ran HSE06 on two of the defect's structures and on the perfect cell, with the atoms held. Those are the states that were stable in r²SCAN or might become so, and the hybrid hasn't tested any other charge. The valence-band top is the perfect cell's highest level, moved by r²SCAN's step from its k-point to the true top, and the gap of 2.9 eV is HSE06's by our DFT code. These values leave out spin–orbit coupling, which narrows the ground state's gap by 0.29 eV.", "As the Fermi level rises through the gap, the defect's charge goes from 0 to −1. (0/−1) is shallow: no deeper state of its hole was found, and a hydrogen-like model with a calculated band mass of 0.56 free-electron masses binds it by roughly 0.12 eV. No positive state was found to be stable in the gap.", "Counting from the valence-band top, the study from r²SCAN's energies, in the same gap, has (0/−1) shallow, about 0.12 eV from the valence-band top by a hydrogen-like model.", "At a charge of −1, it has 4 Be at 1.71 Å, where Te had 4 Be at 2.45 Å, and 4 Be atoms have moved 0.7 Å towards the defect's site.", "In HSE06 some of the charge is in a band at a charge of 0, so that state is left out.", "These further numbers aren't settled. A state at a charge of 0 isn't counted, since some of the charge is in a band. If it is counted, then by HSE06's own states, at 0 and −1, (0/−1) lies 0.07 eV above the valence-band top. The energy of so spread a hole depends on the cell. At its one k-point, the perfect crystal's highest filled level lies 0.35 eV below the valence-band top, and the hole gains up to 0.12 eV by exchange with itself.", "A shallow level's depth isn't the hybrid's own, since the model takes its mass and permittivity from the study in r²SCAN. HSE06 often makes so wide a gap too narrow, by a few tenths of an eV or, in the widest, by over 2 eV, so levels may lie further from one edge or both than is given, and one just inside the true gap may be missed.", "The remaining notes are on the crystal's structure and ground state.", "The crystal lies 6 meV per atom above another structure of this formula, one from the Materials Project in space group F-43m."], "on_the_method": {"known_error": "Only two deep acceptors' levels were checked, which were 0.06 and 0.13 eV deeper than measured."}}, "run_times": {"this_property": ["Our DFT code, r²SCAN single point (4 atoms, 144 k-points): 3 s on 4 vCPUs (AMD EPYC).", "Our DFT code, HSE06 single point (4 atoms, 144 k-points): 9 s on 16 vCPUs (AMD EPYC).", "Our DFT code, r²SCAN single point with band energies (4 atoms, 320 k-points, bands at 4 k-points): 8 s on 4 vCPUs (AMD EPYC).", "Our DFT code, r²SCAN DFPT Γ-point phonons, permittivity and Born charges with their ground state (4 atoms, 144 k-points, 600-point k-mesh for the density and further k-points of its own for the field's response): 31 s on 4 vCPUs (AMD EPYC).", "pydefect, finite-size charge corrections, 9 runs: 2 to 3 s each on 4 vCPUs (AMD EPYC), summing to 24 s.", "Its runs, timed or not, include those on the perfect crystal, and the semilocal search for the defect's structures."]}}